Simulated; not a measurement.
{"formula": "SrAu2SnS4", "space_group": "I222", "property": "spin–orbit splittings at the band edges", "method": {"name": "r²SCAN with spin–orbit coupling", "program": "dft", "known_error": "In our tests on 11 semiconductors with no atom heavier than tellurium, r²SCAN's split-off energies were typically 5% under the measured ones (in Carrier and Wei, arXiv:cond-mat/0403409), while its gaps are usually too narrow, and its spin splittings have had only one test against measurement (Sakano et al., arXiv:1205.3005)."}, "notes": ["The bands, and so the gap, were made self-consistent with spin–orbit coupling, with no atom moved.", "Coordinates of k are in the reciprocal axes of the conventional cell."], "caution": "The crystal's structure or ground state is in some doubt; see the notes after the results.", "values": {"r²SCAN_gap_without_the_coupling_eV": 1.09, "r²SCAN_gap_with_the_coupling_eV": 1.03, "valence_top_at": "near k = (0.06, 0, 1)", "conduction_bottom_at": "near k = (0.01, 0, 0)", "valence_spin_splitting_meV": 19, "valence_spin_splitting_coefficient_α_eV_Å": 0.2, "conduction_spin_splitting_meV": 7, "conduction_spin_splitting_coefficient_α_eV_Å": 0.27}, "structure": {"cell": {"a": 6.514, "b": 7.61, "c": 8.038}, "sites": [["Sr", "2a", 0, 0, 0], ["Au", "4h", 0.5, 0.3048, 0], ["Sn", "2d", 0, 0.5, 0], ["S", "8k", 0.212, 0.3086, 0.83]], "relaxed_in": "r²SCAN+rVV10", "starting_structure": "a calculated one, made by putting other elements into a structure from the Materials Project or the Crystallography Open Database and relaxing it with the learned potential PET-OMat"}, "ground_state": {"method": "r²SCAN+rVV10", "program": "dft", "energy_above_hull_meV_per_atom": 57, "magnetic_order": "none"}, "notes_on_the_results": {"notes": ["Without the coupling, neither edge is a threefold level that lies clear of the other bands, so no split-off energy is given.", "Spins at the valence edge: the band's two branches lie 19 meV apart. The edge lies 0.054 Å⁻¹ from the zone-boundary point k = (0, 0, 1), where time reversal makes them meet, and 4.2 meV higher than the band there. Near that point they part by 2αk, with a linear coefficient α of 0.20 eV Å across [0 1 0] and 0.13 along it. The spins point towards the point or away from it, in a radial pattern, one way where k lies along [0 0 1] and the other way where it lies across that. Their component along any one axis makes up at most 47% of their squared length, with each direction of k weighted by its splitting squared. Rashba's pattern makes up 0% of the spins' squared length, with the same weights.", "Spins at the conduction edge: the band's two branches lie 7.2 meV apart. The edge lies 0.013 Å⁻¹ from Γ, where time reversal makes them meet, and 1.5 meV lower than the band there. Near Γ they part by 2αk, with a linear coefficient α of 0.27 eV Å along [1 0 0], 0.11 along [0 1 0], and 0.07 at right angles to both. The spins point towards the point or away from it, in a radial pattern, one way where k lies along [1 0 0] and the other way where it lies across that. Their component along any one axis makes up at most 80% of their squared length, with each direction of k weighted by its splitting squared. Rashba's pattern makes up 0% of the spins' squared length, with the same weights.", "The remaining notes are on the crystal's structure and ground state.", "At its size, the gap in r²SCAN+rVV10 is typically 20 to 40% too narrow, by our tests, and can be under half the real one."]}, "run_times": {"this_property": ["r²SCAN single point, 2 runs (8 atoms): 9 s (45 k-points) and 17 s (192 k-points) on 4 vCPUs (AMD EPYC).", "r²SCAN single point with band energies, 2 runs (8 atoms, 45 k-points): 8 s (bands at 8 k-points) and 20 s (bands at 51 k-points) on 4 vCPUs (AMD EPYC).", "r²SCAN+SOC single point with band energies (8 atoms, 45 k-points, with a search for the band edges over many further k-points): 35 s on 16 vCPUs (AMD EPYC).", "Together these used 13 vCPU-minutes."]}}